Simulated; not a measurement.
{"formula": "C26H26Cd2N4O10", "space_group": "P-1", "property": "effective masses", "method": {"name": "r²SCAN+rVV10 without spin–orbit coupling or phonons, as the bare bands' conductivity masses, averaged over each edge's carriers at 300 K", "program": "The DFT code and BoltzTraP2 26.3.1"}, "notes": ["A carrier's mass is the harmonic mean over directions.", "The distance to the next band is the least at one k-point, among the states within 0.1 eV of the edge.", "A density-of-states mass gives the effective density of states at 300 K, and can lie under the conductivity mass where a band isn't parabolic.", "Values are capped at 50 mₑ. A heavier mass is only rough, and the interpolation's noise can make it far too light.", "Coordinates of k are in the reciprocal axes of the conventional cell.", "The remaining notes are on the crystal's structure and ground state.", "The gap in r²SCAN+rVV10 is typically 20 to 30% too narrow, by our tests."], "caution": "Some of these results are doubtful; see the notes after them.", "structure": {"cell": {"a": 8.297, "b": 9.079, "c": 10.054, "alpha": 70.39, "beta": 66.08, "gamma": 79.93}, "sites": [["N", "2i", 0.0456, 0.0111, 0.2219], ["N", "2i", 0.0869, 0.8155, 0.9172], ["H", "2i", 0.0659, 0.1561, 0.4814], ["H", "2i", 0.1272, 0.2463, 0.1197], ["H", "2i", 0.1213, 0.8629, 0.5493], ["H", "2i", 0.1067, 0.186, 0.7132], ["H", "2i", 0.1573, 0.5482, 0.5562], ["H", "2i", 0.2094, 0.8321, 0.2966], ["H", "2i", 0.2572, 0.0253, 0.2743], ["H", "2i", 0.2759, 0.9666, 0.8904], ["H", "2i", 0.4083, 0.901, 0.4535], ["H", "2i", 0.4769, 0.2063, 0.3404], ["H", "2i", 0.4806, 0.6689, 0.0632], ["H", "2i", 0.4952, 0.2224, 0.756], ["H", "2i", 0.4684, 0.3068, 0.1048], ["Cd", "2i", 0.176, 0.5874, 0.0474], ["C", "2i", 0.0408, 0.1605, 0.136], ["C", "2i", 0.0394, 0.923, 0.4829], ["C", "2i", 0.0867, 0.0639, 0.7744], ["C", "2i", 0.1522, 0.9447, 0.315], ["C", "2i", 0.1679, 0.9551, 0.8617], ["C", "2i", 0.2498, 0.459, 0.7997], ["C", "2i", 0.2462, 0.4548, 0.3067], ["C", "2i", 0.2543, 0.4514, 0.5532], ["C", "2i", 0.312, 0.3863, 0.4336], ["C", "2i", 0.3197, 0.3918, 0.6694], ["C", "2i", 0.4332, 0.2584, 0.4326], ["C", "2i", 0.4448, 0.2672, 0.6652], ["C", "2i", 0.4991, 0.1993, 0.548], ["O", "2i", 0.097, 0.5231, 0.8322], ["O", "2i", 0.1693, 0.5879, 0.2909], ["O", "2i", 0.273, 0.3756, 0.2155], ["O", "2i", 0.3458, 0.4505, 0.8734], ["O", "2i", 0.4341, 0.7177, 0.9828]], "relaxed_in": "r²SCAN+rVV10", "starting_structure": "a measured one from the Crystallography Open Database"}, "values": {"electron_mass_mₑ": "over 50", "electron_masses_by_direction_mₑ": {"at 18° from [110]": 33, "at 23° from [1−10]": 42, "at 2° from the normal to the ab plane": "over 50"}, "electron_mass_within_layers_mₑ": "over 50", "electron_density_of_states_mass_mₑ": 14, "effective_density_of_conduction_states_at_300_K_per_cm3": 1.4e+21, "conduction_bottom_at": "zone-boundary point k = (0.5, 0.5, 0.5)", "distance_to_the_next_conduction_band_eV": 0.14, "hole_mass_mₑ": 42, "hole_masses_by_direction_mₑ": {"at 8° from b": 21, "at 15° from the normal to the ab plane": "over 50", "at 22° from a": "over 50"}, "hole_mass_within_layers_mₑ": 34, "hole_density_of_states_mass_mₑ": 18, "effective_density_of_valence_states_at_300_K_per_cm3": 1.9e+21, "valence_top_at": "near k = (0.17, 0.12, 0)", "distance_to_the_next_valence_band_eV": 0.0}, "ground_state": {"method": "r²SCAN+rVV10", "program": "dft", "energy_above_hull_meV_per_atom": 151, "magnetic_order": "none"}, "notes_on_the_results": {"notes": ["Electrons, whose edge lies at the zone-boundary point k = (0.5, 0.5, 0.5): 33.0 mₑ at 18° from [110], 41.9 at 23° from [1−10] and 340 at 2° from the normal to the ab plane, with a harmonic mean of 53. Within the layers the mass runs from 33.8 mₑ at 3° from b to 180 at 22° from the normal to the ab plane, with a harmonic mean of 57, or 40.4 with the heavier counted as 50. Their density-of-states mass, with all bands and valleys, is 14.3 mₑ. At the edge's own wavevector, the next band lies 0.18 eV higher. Among the states within 0.1 eV of the edge, that vertical distance falls to about 0.14 eV.", "Holes, whose edge lies at a point near k = (0.17, 0.12, 0): 21.0 mₑ at 8° from b, 64 at 15° from the normal to the ab plane and 140 at 22° from a, with a harmonic mean of 42.5. Within the layers the mass runs from 21.3 mₑ along b to 79 at 21° from c, with a harmonic mean of 33.6, or 29.9 with the heavier counted as 50. Their density-of-states mass, with all bands and valleys, is 18.0 mₑ. At the edge's own wavevector, the next band lies 0.05 eV lower. Among the states within 0.1 eV of the edge, that vertical distance falls to zero.", "The remaining notes are on the crystal's structure and ground state.", "Its volume ends 6% smaller than in the measured structure from which it began. The calculation leaves out thermal and zero-point expansion."], "on_the_method": {"known_error": "We have no test on bands as narrow as its electrons' and holes', whose masses depend strongly on the functional, and whose real carriers often hop as small polarons."}}, "run_times": {"this_property": ["r²SCAN+rVV10 single point with band energies, 5 runs (68 atoms, 18 k-points): from 10 s (bands at 1 k-point) to 72 s (bands at 320 k-points) on 16 vCPUs (AMD EPYC), summing to 3.4 min.", "BoltzTraP2, band interpolation and Boltzmann transport (68 atoms, 8 bands, 71 irreducible k-points): 3 s on 4 vCPUs (AMD EPYC).", "Together these used 54 vCPU-minutes."]}}